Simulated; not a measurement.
{"formula": "Ba3HfNb4O15", "space_group": "P4bm", "property": "refractive index and optical absorption", "method": {"name": "r²SCAN by independent particles, moved to HSE06's gap, without excitons, local fields, phonons or spin–orbit coupling", "program": "dft", "known_error": "In our tests on 54 crystals with direct gaps over 1.2 eV, it missed the refractive index measured below the gap by 3% on average, while Abbe numbers were about a quarter too high, and absorption near the edge was often only half the measured."}, "notes": ["The onsets share the error of HSE06's gap. In our tests on 25 oxides of early transition metals to which it gave 2 to 4 eV, HSE06 missed the measured gap, mostly an edge of absorption, by 0.4 eV on average, and was usually too wide.", "Coordinates of k are in the reciprocal axes of the conventional cell.", "The remaining notes are on the crystal's structure and ground state.", "The gap in r²SCAN is typically 20 to 30% too narrow, by our tests."], "structure": {"cell": {"a": 12.655, "c": 4.063}, "sites": [["Ba", "2a", 0, 0, 0], ["Ba", "4c", 0.168, 0.668, -0.0065], ["Hf", "2b", 0.5, 0, 0.4795], ["Nb", "8d", 0.0757, 0.2137, 0.5189], ["O", "2b", 0.5, 0, 0.9784], ["O", "4c", 0.2818, 0.7818, 0.4785], ["O", "8d", 0.0099, 0.6637, 0.4767], ["O", "8d", 0.0672, 0.8621, 0.479], ["O", "8d", 0.0804, 0.2058, 0.9762]], "relaxed_in": "r²SCAN", "starting_structure": "a calculated one from the Materials Project"}, "values": {"refractive_index_at_long_wavelengths": 2.15, "electronic_permittivity": 4.6, "refractive_index_at_589_nm": 2.21, "refractive_index_at_589_nm_by_polarisation": {"across c": 2.22, "along c": 2.2}, "birefringence_at_long_wavelengths": 0.013, "birefringence_at_589_nm": 0.02, "abbe_number": 25, "onset_of_direct_absorption_at_1_per_μm_eV": 4.25, "onset_above_band_gap_eV": 0.57, "onset_of_direct_absorption_at_10_per_μm_eV": 4.8, "direct_absorption_at_589_nm_per_μm": 0, "efficiency_of_an_ideal_solar_cell_0.5_μm_thick_by_direct_absorption_percent": 0.1}, "ground_state": {"method": "r²SCAN", "program": "dft", "energy_above_hull_meV_per_atom": 25, "magnetic_order": "none"}, "notes_on_the_results": {"notes": ["Every transition is moved up by 1.01 eV, which makes the least direct gap 3.68 eV, as in HSE06. That is also its band gap.", "The transition across r²SCAN's least direct gap, at a point near k = (0.25, 0.08, 0), is forbidden or nearly so: its Kane energy 2|p|²/m is under 0.01 eV. The first transition at that point whose mean Kane energy is 1 eV or more lies 1.00 eV higher.", "Direct absorption that is under 1 per μm, but can still matter in a thick piece, begins at the least direct gap of 3.68 eV.", "The polarisations' onsets lie close together: their spread, from where one reaches 1 per μm to where all do, is 0.05 eV.", "Up to 11 eV, the mean ε₂, smoothed by 0.1 eV, has peaks of 7.0 at 6.4 eV and 4.8 at 9.0 eV."]}, "run_times": {"this_property": ["HSE06 single point with band energies (46 atoms, 20 k-points, bands at 6 k-points): 74 s on 32 vCPUs (Intel Xeon).", "r²SCAN single point with independent-particle optics (46 atoms, 32 k-points, 416 bands, k·p interpolation between the k-points): 5.5 min on 4 vCPUs (AMD EPYC).", "r²SCAN single point with independent-particle optics (46 atoms, 32 k-points, 1 k-point for the optics, 152 empty bands): 52 s on 16 vCPUs (AMD EPYC).", "Together these used 75 vCPU-minutes."]}}